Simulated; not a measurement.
{"reaction": "TaH(NMe2)4 → Ta(NMe2)3 + HNMe2", "what": "Reductive elimination of H–NMe2 from tetrakis(dimethylamido)hydridotantalum, in the gas", "ligands": {"NMe2": "dimethylamido"}, "about": "Each species is calculated as one uncharged molecule in vacuum, in its lowest form found, whatever its form in a real solid, liquid or vapour. Molecules are chosen to fill series, and some have never been made.", "series": ["Reductive elimination of H–X from TaHX4, in the gas"], "method": {"program": "The DFT code, in Gaussian basis sets, with all electrons and scalar relativity (X2C).", "structures": "Shapes, conformers and spins were searched with the learned potential OrbMol-v2. The lowest few of each spin were then relaxed in PBE0-D3(BJ), which also gave the harmonic vibrations. That used x2c-TZVPPall on C and H, and the energies' basis on other atoms.", "energies": "Single points on those structures, each with a search for lower electronic states, in x2c-TZVPPall (quadruple zeta from K on) with added diffuse functions, and with no counterpoise correction. Open shells are unrestricted, and so is a singlet where that lowers it. Each species has the spin that is lowest in ωB97M-V, which is the main method. ωB97M(2) is a double hybrid. Its second-order term can fail badly for a partly filled d shell, above all in the first row.", "CCSD(T)": "On restricted Hartree–Fock orbitals, in x2c-TZVPPall, plus MP2's change on going to x2c-QZVPPall with added diffuse functions. Hf to Hg instead have cc-pwCVTZ-PP and cc-pwCVQZ-PP, with core potentials. The valence is correlated, with any shells just under it, and the rest is frozen. It isn't extrapolated to a complete basis.", "thermal_terms": "An ideal gas at 1 bar, of rigid rotors with PBE0-D3(BJ)'s unscaled harmonic vibrations. The entropy of modes under about 100 cm⁻¹ is damped by Grimme's formula. Only one conformer counts, so entropies and free energies of floppy molecules are rough. All the methods share these terms, and the spin–orbit shift.", "charges_and_bond_orders": "Intrinsic charges and spin populations come from the DFT code's own form of intrinsic atomic orbitals, and bond orders are Wiberg–Mayer indices in similar orbitals.", "spin_orbit_coupling": "Its shift is that of self-consistent two-component PBE0, in a triple-zeta basis with spin–orbit core potentials on heavy atoms. A light degenerate radical has its first-order lowering instead, and a free F, Cl or Br atom has its hydride's shift plus that lowering (an atom's from the DFT code's built-in PBE atom)."}, "check_against_measurements": "This reaction counts as unchecked, as the check had too few cases like it. On 16 measured enthalpies of reductive elimination (of H2, CH4, SiH4 or a halogen, mostly from groups 13 and 14), ωB97M-V is off by a mean of 11 kJ/mol (3.7%), and passes the marks that were set beforehand.", "check_of_the_search": "Of 139 random reactions that were searched again, with 2.5 times the effort and other random starts, 0 of 263 species and 2 of 32 saddles came out over 4 kJ/mol lower. The largest fall in a barrier was 41 kJ/mol (13%). The reaction enthalpies moved by a mean of 0.1 kJ/mol (0.04%). That leaves out 1 whose repeat hadn't ended.", "products_less_reactants": {"enthalpy_at_298_K_kJ_per_mol": {"ωB97M-V": 225.3, "PBE0-D3(BJ)": 229.3, "r²SCAN-D4": 240.8, "ωB97M(2)": 232.3, "CCSD(T)": 228.6}, "agreement": "The 5 values agree on its sign. They span 15 kJ/mol, or 7% of ωB97M-V's.", "its_parts_kJ_per_mol": {"ωB97M-V electronic energy": 218.2, "spin–orbit shift": -1.6, "PBE0-D3(BJ) zero-point energy": 6.9, "heating to 298 K": 1.8}, "PBE0-D3(BJ)_entropy_at_298_K_J_per_mol_K": 186, "ωB97M-V_Gibbs_energy_at_1_bar_kJ_per_mol": {"298 K": 170, "500 K": 132, "700 K": 96}, "D3(BJ)_dispersion's_part_of_PBE0's_value_kJ_per_mol": 28.4}, "barrier": {"path": "One step, in the reactant's spin, in which a hydrogen moves from the centre to the ligand, which leaves. No other mechanism was searched, and one may be faster.", "search": "It's the lowest found in 40 tries with the learned potential OrbMol-v2, refined in PBE0-D3(BJ). Only the potential's own saddle, which lies close by, was followed downhill to both sides.", "check_against_measurements": "This reaction counts as unchecked, as the check had too few cases like it. A check on 9 measured activation energies (of β-hydride elimination from alkyls of B, Al and Ga, and of the decay of SiH4, Si2H6 and GeH4) missed its marks, as only 5 gave a saddle in PBE0. With ωB97M-V added for such saddles, 9 of the same cases give one, and ωB97M-V is off by a mean of 10 kJ/mol (6.3%), and most on Si2H6, whose saddle lies under its products. Its changes between like molecules are 83% off, and too few are clear for a verdict.", "notes": ["In enthalpy the saddle lies below the separate products, so parting those takes more than this barrier."], "from_the_separate_reactants_to_the_saddle_without_tunnelling": {"enthalpy_at_298_K_kJ_per_mol": {"ωB97M-V": 210.7, "PBE0-D3(BJ)": 198.7, "r²SCAN-D4": 202.7, "ωB97M(2)": 208.1, "CCSD(T)": 204.9}, "agreement": "The 5 values agree on its sign. They span 12 kJ/mol, or 6% of ωB97M-V's.", "its_parts_kJ_per_mol": {"ωB97M-V electronic energy": 216.6, "spin–orbit shift": -0.6, "PBE0-D3(BJ) zero-point energy": -6.7, "heating to 298 K": 1.4}, "PBE0-D3(BJ)_entropy_at_298_K_J_per_mol_K": 13, "ωB97M-V_Gibbs_energy_at_1_bar_kJ_per_mol": {"298 K": 207, "500 K": 206, "700 K": 207}, "D3(BJ)_dispersion's_part_of_PBE0's_value_kJ_per_mol": 2.8}, "saddle_in_PBE0-D3(BJ)": {"imaginary_wavenumber_cm⁻¹": 856, "breaking": [{"bond": "Ta–H", "length_Å": 1.948, "order": 0.44}, {"bond": "Ta–N", "length_Å": 2.16, "order": 0.67}], "forming": [{"bond": "N–H", "length_Å": 1.219, "order": 0.47}], "moving_hydrogen's_intrinsic_charge_e": 0.12, "centre's_intrinsic_charge_e": 0.96, "atoms_Å": "Ta 0.000 0.000 0.000; H 0.015 0.914 -1.721; C -3.071 -0.691 -0.381; N -1.826 -0.700 0.326; C -1.898 -1.388 1.596; H -3.425 -1.711 -0.598; H -3.865 -0.195 0.198; H -2.946 -0.160 -1.324; H -0.923 -1.370 2.103; H -2.621 -0.918 2.278; H -2.177 -2.444 1.477; C 1.072 1.707 2.343; N 0.045 1.427 1.380; C -1.083 2.325 1.498; H 1.887 0.987 2.246; H 1.493 2.715 2.211; H 0.688 1.648 3.372; H -0.794 3.372 1.326; H -1.856 2.072 0.768; H -1.530 2.270 2.501; C 2.191 -2.158 0.317; N 0.957 -1.719 -0.271; C 0.380 -2.711 -1.150; H 2.961 -2.349 -0.445; H 2.576 -1.398 1.001; H 2.059 -3.091 0.885; H -0.568 -2.357 -1.562; H 0.188 -3.652 -0.614; H 1.043 -2.947 -1.995; C 1.979 0.458 -2.467; N 1.185 1.098 -1.434; C 1.391 2.533 -1.370; H 3.034 0.440 -2.183; H 1.888 0.989 -3.423; H 1.648 -0.571 -2.605; H 1.310 2.989 -2.365; H 2.381 2.760 -0.968; H 0.647 2.985 -0.715"}}, "rates": {"method": "Transition-state theory for this one path, with no tunnelling or recrossing. It's capped where the step or its reverse would outrun the collisions of hard spheres 5 Å across. It's the forward rate alone, in the high-pressure limit, so a small molecule at a reactor's pressure can be far slower, and a surface far faster. The rates aren't checked against measurements, and an error of 10 kJ/mol changes one 8-fold at 300 °C. The methods share their entropies, whose error can be tenfold too, and isn't in the spread.", "200 °C": {"log10_of_the_rate_per_s": {"ωB97M-V": -9.8, "PBE0-D3(BJ)": -8.5, "r²SCAN-D4": -8.9, "ωB97M(2)": -9.5, "CCSD(T)": -9.1}, "spread_across_methods_in_powers_of_ten": 1.3, "in_ωB97M-V": {"set_by": "the saddle", "ΔH_kJ_per_mol": 210, "log10_of_the_prefactor_of_exp(−ΔH/RT)_per_s": 13.4}}, "300 °C": {"log10_of_the_rate_per_s": {"ωB97M-V": -5.7, "PBE0-D3(BJ)": -4.6, "r²SCAN-D4": -5.0, "ωB97M(2)": -5.5, "CCSD(T)": -5.2}, "spread_across_methods_in_powers_of_ten": 1.1, "in_ωB97M-V": {"set_by": "the saddle", "ΔH_kJ_per_mol": 209, "log10_of_the_prefactor_of_exp(−ΔH/RT)_per_s": 13.3}}, "400 °C": {"log10_of_the_rate_per_s": {"ωB97M-V": -2.9, "PBE0-D3(BJ)": -2.0, "r²SCAN-D4": -2.3, "ωB97M(2)": -2.7, "CCSD(T)": -2.5}, "spread_across_methods_in_powers_of_ten": 0.9, "in_ωB97M-V": {"set_by": "the saddle", "ΔH_kJ_per_mol": 209, "log10_of_the_prefactor_of_exp(−ΔH/RT)_per_s": 13.3}}}, "species": [{"species": "TaH(NMe2)4", "name": "tetrakis(dimethylamido)hydridotantalum", "formula": "C8H25N4Ta", "spin": "singlet", "starts_relaxed": {"by the learned potential": 32, "by DFT, until clearly higher": 2}, "in_PBE0-D3(BJ)": {"bonds_to_the_centre": [{"ligand": "H", "count": 1, "distances_Å": {"Ta–H": 1.773}, "bond_order": 0.8, "relaxed_force_constant_N_per_m": 183, "ligand's_intrinsic_charge_e": -0.28}, {"ligand": "NMe2", "count": 2, "distances_Å": {"Ta–N": 2.02}, "bond_order": 0.94, "relaxed_force_constant_N_per_m": 310, "ligand's_intrinsic_charge_e": -0.28}, {"ligand": "NMe2", "count": 2, "distances_Å": {"Ta–N": 1.985}, "bond_order": 0.98, "relaxed_force_constant_N_per_m": 332, "ligand's_intrinsic_charge_e": -0.28}], "angles_degrees": {"H–Ta–N": [75, 82, 119, 121], "N–Ta–N": [95, 96, 97, 120, 157]}, "centre's_charge_e": {"intrinsic": 1.4, "Bader": 2.56}, "dipole_moment_D": 1.84, "highest_filled_level_eV": -5.89, "orbital_gap_eV": 5.59, "zero_point_energy_kJ_per_mol": 879.4, "entropy_at_298_K_J_per_mol_K": 606, "strongest_harmonic_infrared_bands_[cm⁻¹,km/mol]": [[995, 331], [1805, 261], [2978, 501], [2984, 302], [3019, 279]], "atoms_Å": "Ta 0.000 0.000 0.000; H -1.030 0.412 -1.383; C -2.742 0.321 1.313; N -1.770 -0.599 0.767; C -2.429 -1.809 0.330; H -3.501 0.601 0.568; H -3.271 -0.136 2.161; H -2.261 1.234 1.662; H -1.710 -2.520 -0.077; H -2.948 -2.290 1.171; H -3.181 -1.606 -0.445; C 0.711 2.718 1.219; N 0.369 1.330 1.427; C 0.330 0.994 2.830; H 0.762 2.945 0.155; H -0.036 3.382 1.674; H 1.682 2.959 1.673; H -0.405 1.609 3.367; H 0.048 -0.050 2.973; H 1.306 1.156 3.308; C 0.811 -2.622 1.262; N 0.852 -1.791 0.081; C 1.599 -2.423 -0.982; H 1.818 -2.801 1.662; H 0.207 -2.159 2.043; H 0.368 -3.603 1.041; H 1.633 -1.781 -1.861; H 1.140 -3.377 -1.274; H 2.630 -2.640 -0.669; C 2.650 0.854 -0.939; N 1.263 0.794 -1.356; C 1.113 1.336 -2.679; H 3.020 1.888 -0.925; H 3.298 0.284 -1.619; H 2.781 0.442 0.065; H 1.720 0.782 -3.411; H 1.445 2.384 -2.723; H 0.070 1.288 -2.987"}}, {"species": "Ta(NMe2)3", "name": "tris(dimethylamido)tantalum", "formula": "C6H18N3Ta", "spin": "singlet", "spins_tried": ["singlet", "triplet"], "electronic_energies_of_other_low_spins_over_this_one_kJ_per_mol": {"triplet": {"ωB97M-V": 31.8, "PBE0-D3(BJ)": 15.4, "r²SCAN-D4": 15.6, "ωB97M(2)": 35.6}}, "starts_relaxed": {"by the learned potential": 66, "by DFT, until clearly higher": 2}, "in_PBE0-D3(BJ)": {"bonds_to_the_centre": [{"ligand": "NMe2", "count": 3, "distances_Å": {"Ta–N": 1.946}, "bond_order": 1.11, "relaxed_force_constant_N_per_m": 381, "ligand's_intrinsic_charge_e": -0.24}], "angles_degrees": {"N–Ta–N": [120]}, "centre's_charge_e": {"intrinsic": 0.71, "Bader": 1.61}, "dipole_moment_D": 0.0, "highest_filled_level_eV": -3.54, "orbital_gap_eV": 3.23, "zero_point_energy_kJ_per_mol": 643.3, "entropy_at_298_K_J_per_mol_K": 520, "strongest_harmonic_infrared_bands_[cm⁻¹,km/mol]": [[989, 331], [1307, 140], [2988, 599], [3039, 153], [3103, 128]], "atoms_Å": "Ta 0.000 0.000 0.000; C 0.469 2.773 1.026; N 0.889 1.726 0.126; C 2.035 2.089 -0.672; H -0.358 2.439 1.655; H 1.286 3.060 1.699; H 0.148 3.668 0.477; H 1.832 2.995 -1.257; H 2.281 1.299 -1.385; H 2.916 2.277 -0.045; C -2.731 0.904 0.826; N -1.825 -0.204 0.641; C -2.411 -1.478 0.979; H -2.274 1.841 0.500; H -3.024 1.009 1.880; H -3.641 0.769 0.230; H -3.265 -1.711 0.328; H -1.678 -2.282 0.887; H -2.762 -1.484 2.018; C 2.374 -1.598 -0.878; N 0.937 -1.523 -0.767; C 0.266 -2.690 -1.285; H 2.691 -1.650 -1.928; H 2.760 -2.483 -0.359; H 2.847 -0.728 -0.417; H -0.818 -2.569 -1.241; H 0.527 -2.855 -2.337; H 0.537 -3.592 -0.719"}}, {"species": "HNMe2", "name": "dimethylamine", "formula": "C2H7N", "smiles": "CNC", "spin": "singlet"}], "run_times": ["search over shapes, conformers and spins, with the learned potential OrbMol-v2, 3 runs (10 to 38 atoms): 16 to 438 s each on 4 vCPUs (AMD EPYC).", "PBE0-D3(BJ) relaxations and vibrations, in the DFT code, 2 runs (28 to 38 atoms): 586 to 885 s each on 16 vCPUs (AMD EPYC).", "single points in four functionals, with PBE0's charges and bond orders, in the DFT code, 4 runs (28 to 38 atoms): 241 to 913 s each on 16 vCPUs (AMD EPYC).", "PBE0-D3(BJ) relaxations and vibrations, in the DFT code (10 atoms): 17 s on 4 vCPUs (AMD EPYC).", "single points in four functionals, with PBE0's charges and bond orders, in the DFT code (10 atoms): 28 s on 4 vCPUs (AMD EPYC).", "PBE0 single points without and with spin–orbit coupling, in the DFT code, 2 runs (38 atoms): 18 to 37 s each on 16 vCPUs (AMD EPYC).", "CCSD(T) in a triple-zeta basis, and MP2 in a quadruple-zeta one, in the DFT code, 2 runs (28 to 38 atoms): 47 to 102 s each on one H200.", "PBE0 single points without and with spin–orbit coupling, in the DFT code (28 atoms): 69 s on 8 vCPUs (AMD EPYC).", "PBE0 single points without and with spin–orbit coupling, in the DFT code (10 atoms): 4 s on 4 vCPUs (AMD EPYC).", "CCSD(T) in a triple-zeta basis, and MP2 in a quadruple-zeta one, in the DFT code (10 atoms): 11 s on 8 vCPUs (AMD EPYC).", "search for the saddle point, with the learned potential OrbMol-v2 (38 atoms): 2,113 s on 4 vCPUs (AMD EPYC).", "PBE0-D3(BJ) saddle search and vibrations, in the DFT code (38 atoms): 436 s on 16 vCPUs (AMD EPYC).", "CCSD(T) in a triple-zeta basis, and MP2 in a quadruple-zeta one, in the DFT code (38 atoms): 188 s on one H100."]}